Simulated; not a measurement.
{"property": "adsorption energy", "adsorbate": "S", "adsorbate_name": "sulfur atom", "adsorbate_formula": "S", "surface": "bare α-Al₂O₃(0001)", "series": ["Adsorption of single atoms on bare α-Al₂O₃(0001), changing the element", "Adsorption of S on bare oxides, changing the oxide", "Adsorption of S on α-Al₂O₃(0001), changing how the surface is ended"], "definition": "The energy of the slab with one adsorbate, less those of the relaxed clean slab and the free adsorbate, so that a negative one means binding. It has no zero-point, thermal or spin–orbit term.", "method": "Plane-wave PAW DFT, with a dipole correction and Gaussian smearing of 0.01 eV, extrapolated to none. r²SCAN+rVV10 relaxed the slabs at a cutoff of 570 eV with the Γ point. rev-vdW-DF2, RPBE-D3, HSE06-D3 and ωB97M-V are self-consistent single points on those structures, at 510 eV (570 for ωB97M-V). D3 is the dftd3 library's, with zero damping for RPBE and Becke–Johnson damping for HSE06. The free adsorbate is in a box, at Γ. The DFT code's cutoffs are the middle of a smooth edge, and its single points have its search for lower electronic states. The slab's runs have no spin, and that with the adsorbate was tested for a magnetic state.", "slab": "The slab was cut from the bulk crystal, with 4 Al–O₃–Al layers, of which the lowest is held. Its back is bare and relaxed. Its cell has 56 Al and 84 O, and one adsorbate on one side, which is 0.73 per nm².", "search": "The learned potential PET-MAD with D3 proposed poses from 64 starts and 8 further moves. DFT took a few steps in 4 trials, starting with 0 or 2 unpaired electrons, and went on to relax 2. The search didn't look for reactions with the surface or for sites beneath it, which may lie lower. Starts were put in contact, so a barrier may lie between the gas and a structure here.", "known_errors": "Against 25 measured energies of small molecules on bare MgO, TiO₂ and ZnO, r²SCAN+rVV10 passed our check. It missed them by 0.12 eV on average (20% of their mean), always binding too strongly, and changes between like cases by 0.08 eV (23%). The other methods' errors in the energies were 9% in rev-vdW-DF2, 17% in RPBE-D3, 24% in HSE06-D3 and 19% in ωB97M-V. None of those adsorbates had S, so this case counts as unchecked. In 76 adsorptions of molecules on silicon and, less often, its oxide and nitride, mostly weak ones, the mean differences from our values corrected to CCSD(T) were 8% (0.05 eV) for r²SCAN+rVV10, 10% for rev-vdW-DF2, 12% for ωB97M-V, 15% for RPBE-D3 and 17% for HSE06-D3. In 70 random cases, two searches that were at least as thorough as this one differed by over 0.05 eV in five (by up to 1.2 eV, or about 50%), and in a sixth only one of them found a minimum with the molecule whole. So a lower structure is missed in a few per cent or more. In 25 cases, 1.3 to 2 times the area moved the energy by 0.02 eV on average (1%), and 0.19 at most. In 27 cases on nine crystalline faces, a slab half as thick again moved it by 0.01 eV on average (1%) and 0.08 at most, but on rutile TiO₂(110) the thickness moved it by up to 0.3 eV (12%).", "adsorption_energy_eV": {"r²SCAN+rVV10": -1.92, "rev-vdW-DF2": -2.04, "RPBE-D3": -1.88, "HSE06-D3": -1.95, "ωB97M-V": -1.89}, "in_r²SCAN+rVV10": {"geometry": {"about": "A bond here is a distance within 0.4 Å of the sum of two covalent radii, or 0.3 Å with H.", "binding": "It is bonded to 1 Al and 1 O of the surface.", "bonds_to_the_surface": {"adsorbate S to surface Al (which had bonds to 3 O)": {"ang": [2.2], "bond_index_ICOBI": [0.76]}, "adsorbate S to surface O (which had bonds to 3 Al)": {"ang": [1.81], "bond_index_ICOBI": [0.82]}}, "height_of_its_lowest_S_over_the_outermost_Al_and_O_ang": 1.79, "largest_move_in_the_slab_but_for_H_ang": {"Al": 0.43}, "shortest_distance_to_its_periodic_images_ang": 12.58}, "parts_of_the_energy_eV": {"straining_the_slab": 0.89, "joining_the_two_in_those_shapes": -2.81}, "rVV10's_term_within_the_whole_eV": -0.16, "bader_charges_e": {"net_on_the_adsorbate's_atoms": -0.31, "at_its_closest_bonds_before_and_after": {"surface Al (which had bonds to 3 O)": [2.55, 2.53], "surface O (which had bonds to 3 Al)": [-1.71, -1.42]}}, "shift_of_the_vacuum_level_on_adsorption_eV": 0.13, "moments_muB": {"free_adsorbate": 2.0, "clean_slab": 0.0, "slab_with_the_adsorbate": 0.0, "of_which_on_the_adsorbate_by_hirshfeld": 0.0}, "vibrations": {"about": "Harmonic and unscaled. The slab is fixed but for atoms bonded to the adsorbate (unless 6.5 or more times as heavy as their partner), so some modes are partly the slab's. The zero-point change is with all of it fixed. The adsorbed list has only modes with over 12% of their kinetic energy on the adsorbate. Modes against the surface are rough, and those under 100 cm⁻¹ aren't listed.", "rougher_modes_mostly_of_the_slab's_atom_that_also_stretch_the_bond": [{"per_cm": 614, "largest_share_of_one_Al–S_bond's_stretching": 0.24, "share_of_kinetic_energy_on_the_adsorbate": 0.03}, {"per_cm": 603, "largest_share_of_one_Al–S_bond's_stretching": 0.18, "share_of_kinetic_energy_on_the_adsorbate": 0.02}, {"per_cm": 493, "largest_share_of_one_Al–S_bond's_stretching": 0.17, "share_of_kinetic_energy_on_the_adsorbate": 0.07}], "change_of_zero_point_energy_on_adsorption_eV": 0.05}, "other_relaxed_structures": [{"binding": "It is bonded to 1 Al of the surface.", "closest_bonds": ["adsorbate S to surface Al (which had bonds to 3 O), 2.32 Å"], "moment_muB": 2.0, "energy_from_the_same_zero_eV": -1.19}], "structure": {"about": "In Å, from the slab's nearest atom, with z along the outward normal.", "cell_ang": [[12.576, 0.0, 0.0], [-6.288, 10.891, 0.0], [0.0, 0.0, 24.0]], "adsorbate": ["S -0.05 0.03 1.81"], "nearest_atoms_of_the_slab": ["O 0.00 0.00 0.00", "Al 1.36 1.12 0.52", "O -1.66 2.00 -0.07", "O -2.59 -0.40 -0.06", "Al 0.38 -1.57 -0.94", "O -0.75 -2.63 -0.04", "O 1.88 -1.96 -0.04", "Al -1.47 0.56 -1.25", "O 1.01 2.69 -0.05", "O 2.83 0.48 -0.04", "Al -2.33 -2.06 0.12"]}}, "orbital_levels_from_the_vacuum_eV": {"about": "A thin slab's edges differ from a thick crystal's, and may be those of either face. An empty level within 1.2 eV of the vacuum is left out.", "r²SCAN+rVV10": {"clean_slab_over_the_whole_zone": {"highest_filled": -6.63, "lowest_empty": -1.29}, "free_adsorbate": {"highest_filled": -6.37, "lowest_empty": -5.07}, "with_the_adsorbate_on_the_mesh": {"highest_filled": -5.55, "lowest_empty": -2.47, "shares_of_those_on_the_adsorbate": [0.8, 0.65]}}, "HSE06": {"clean_slab_over_the_whole_zone": {"highest_filled": -7.37}, "free_adsorbate": {"highest_filled": -7.0, "lowest_empty": -4.73}, "with_the_adsorbate_on_the_mesh": {"highest_filled": -6.14, "lowest_empty": -1.91, "shares_of_those_on_the_adsorbate": [0.81, 0.65]}}}, "runs_below": "They are those on the slab with its adsorbate, and any that ran out of memory. The references' had like inputs, and are left out with their warnings. The first steps were stopped after six on purpose, which the DFT code can call a failure.", "run_times": ["search for poses with the learned potential PET-MAD-S 1.6.0 and D3 (141 atoms): 375 s on 16 vCPUs (Intel Xeon).", "r²SCAN+rVV10 first steps from several poses in the DFT code (141 atoms): 288 s on 8 vCPUs (AMD EPYC).", "r²SCAN+rVV10 relaxation (141 atoms): 77 s on 8 vCPUs (AMD EPYC).", "r²SCAN+rVV10 forces at displaced structures, for vibrations, in the DFT code, 2 runs (141 atoms): 388 to 816 s each on 8 vCPUs (AMD EPYC, Intel Xeon).", "r²SCAN+rVV10 single point, 2 runs (141 atoms): 178 to 180 s each on 8 vCPUs (AMD EPYC).", "rev-vdW-DF2 and RPBE single points (141 atoms): 26 s on 8 vCPUs (AMD EPYC).", "HSE06 single point (141 atoms): 12 s on one H200.", "ωB97M-V single point (141 atoms): 16 s on one H200."]}